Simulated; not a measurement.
{"formula": "Cs2ZrAs2", "space_group": "Ibam", "property": "orbital make-up of the electronic states", "method": {"name": "r²SCAN+rVV10, with Löwdin's projections of the states", "program": "our DFT code", "known_error": "In our tests on 61 crystals, our DFT code and VASP agreed within 0.05 eV on a centre and 1 point on a share nine times in ten, but another choice of orbitals often changes a share by 10 to 60% of itself, and typically moves a centre by 0.1 eV, or by 0.3 for an early metal's d and 0.7 for a metal's p."}, "notes": ["Our DFT code projects the states on free atoms' orbitals, made orthogonal by Löwdin's method, and our own script averages over energy, so counts and shares are approximate.", "A shell's centre is the mean energy of the middle 80% of its filled states, over all its element's atoms, and its marks are the means around their 10% and 90% points. Its count includes its share of the bonds, so a formally empty shell has one too.", "Energies are from the valence-band top, and states are counted down to −17 eV. A shell may have gaps between its marks, so its centre is a mean and needn't be a level. Weight in a distant band can pull a mark far out, and the centre too.", "The shares of the highest filled and the lowest empty state are means over any states that are degenerate with them. Those within 0.3 eV can differ, since a flatter band nearby can outweigh that state.", "The rest of the states lies in shells that aren't named, such as most elements' outer s, or in no orbital, as between the atoms. Most metals' empty p shells aren't projected on, so their neighbours' counts and shares take in part of that weight.", "The empty d shell of Cs isn't projected on, so the other atoms' shares take in part of that weight.", "These states are calculated without spin–orbit coupling, which would split Cs 5p."], "caution": "The crystal's structure or ground state is in some doubt; see the notes after the results.", "structure": {"cell": {"a": 7.859, "b": 14.471, "c": 6.957}, "sites": [["Cs", "8j", 0.1386, 0.3457, 0], ["Zr", "4a", 0, 0, 0.25], ["As", "8j", 0.1769, 0.0951, 0]], "relaxed_in": "r²SCAN+rVV10", "starting_structure": "a calculated one from the Alexandria database"}, "values": {"filled_shells": {"Cs 5p": {"electrons_per_atom": 6.0, "centre_eV": -9.45, "lower_mark_eV": -10.1, "upper_mark_eV": -9.1}, "Zr 4d": {"electrons_per_atom": 2.8, "centre_eV": null, "lower_mark_eV": null, "upper_mark_eV": -1.2}, "As 4s": {"electrons_per_atom": 1.7, "centre_eV": -9.76, "lower_mark_eV": -10.4, "upper_mark_eV": -8.7}, "As 4p": {"electrons_per_atom": 4.2, "centre_eV": -1.61, "lower_mark_eV": -2.6, "upper_mark_eV": -0.8}}, "shares_within_0.3_eV_of_the_valence_band_top_percent": {"As 4p": 91, "Zr 4d": 5, "the rest": 4}, "shares_within_0.3_eV_of_the_conduction_band_bottom_percent": {"Zr 4d": 74, "As 4p": 8, "As 4s": 2, "the rest": 16}, "shares_of_the_highest_filled_state_percent": {"As 4p": 97, "the rest": 3}, "shares_of_the_lowest_empty_state_percent": {"Zr 4d": 79, "the rest": 20}}, "ground_state": {"method": "r²SCAN+rVV10", "program": "our DFT code", "energy_above_hull_meV_per_atom": 0, "magnetic_order": "none"}, "notes_on_the_results": {"notes": ["Part of Zr 4d lies far down, among the s bands, which pull its lower mark down to −6.7 eV, and can pull its centre too, which comes out at −1.98 eV, so neither is given as a value.", "The highest energy at which Cs 5p holds most of the states is −8.94 eV, and the next band begins 5.90 eV above that.", "The remaining notes are on the crystal's structure and ground state.", "At its size, the gap in r²SCAN+rVV10 is typically 20 to 40% too narrow, by our tests, and can be under half the real one."]}, "run_times": {"this_property": ["Our DFT code, r²SCAN+rVV10 single point with density of states (10 atoms, 5×5×5 k-mesh, 9×9×9 k-mesh for the density of states): 57 s on 16 vCPUs (Intel Xeon)."]}}